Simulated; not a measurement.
{"formula": "Y3MgRu2", "space_group": "P4/mmm", "property": "Bader charges", "method": {"name": "r²SCAN, with Bader's analysis of the density", "program": "our DFT code", "known_error": "In our tests on over 100 crystals, our DFT code's and VASP's mean charges of an element differed by 0.01 e in the median, and by about 0.3 e at most, in perchlorates, where our DFT code's match a calculation with all the electrons."}, "notes": ["Sites are numbered by element in the order of the structure's list, and are given only where an element's atoms differ by 0.05 e or more.", "A Bader charge is not an oxidation state: in a salt it's usually smaller, and in an alloy it also counts how the atoms share the space.", "Our own script averages the atoms' charges, and gives any maximum of the density on a bond between two like atoms of a non-metal or metalloid to those atoms.", "Electrons between the atoms, as in an electride, count as an atom's unless the density has a maximum there."], "values": {"mean_charges_e": {"Y": 1.41, "Mg": -0.35, "Ru": -1.94}, "charges_of_unlike_sites_e": {"Y1": 1.53, "Y2": 1.35}, "mean_basin_volumes_Å3": {"Y": 16.8, "Mg": 28.2, "Ru": 28.4}}, "structure": {"cell": {"a": 3.426, "c": 11.543}, "sites": [["Y", "1a", 0, 0, 0], ["Y", "2g", 0, 0, 0.2882], ["Mg", "1d", 0.5, 0.5, 0.5], ["Ru", "2h", 0.5, 0.5, 0.1527]], "relaxed_in": "r²SCAN", "starting_structure": "a calculated one, made by putting other elements into a structure from the Materials Project or the Crystallography Open Database and relaxing it with the learned potential PET-OMat"}, "ground_state": {"method": "r²SCAN", "program": "our DFT code", "energy_above_hull_meV_per_atom": 0, "magnetic_order": "none"}, "run_times": {"this_property": ["Our DFT code, r²SCAN single point with Bader charges (6 atoms, 600 k-points): 18 s on 4 vCPUs (AMD EPYC)."]}}